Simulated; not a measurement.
{"material": "amorphous Si₃₅In₁₂Te₅₃", "nominal_atomic_percent": {"In": 12.0, "Si": 35.0, "Te": 53.0}, "how_its_cells_were_made": "A learned potential (a NEP) cooled 6 melts of about 100 atoms (starting temperature 1200 K) at 0.7 K/ps, under 0.3 GPa, and another, PET-MAD, annealed them. VASP, in r²SCAN+rVV10 without spin, then relaxed each glass's atoms and volume at 0 K. The melts were cooled under a load, which was chosen to bring six trial glasses near their measured densities. So fast a quench leaves more disorder than a real glass has, and the composition may really crystallise or unmix.", "cell": "Number 5 of 6. One cell's values scatter about the glass's.", "atoms_in_the_cell": {"In": 12, "Si": 35, "Te": 53}, "structure": {"method": "A learned potential's quench, last relaxed in r²SCAN+rVV10 by our DFT code.", "cubic_cell_side_angstrom": 14.845, "positions_angstrom": {"In": [[3.53, 10.41, 8.75], [3.57, 6.83, 8.1], [8.18, 3.04, 3.33], [14.4, 10.93, 12.69], [13.4, 4.39, 12.08], [1.35, 8.54, 5.45], [12.12, 3.69, 7.86], [4.65, 10.2, 12.6], [4.03, 0.76, 9.78], [2.45, 3.22, 12.84], [1.17, 5.78, 1.19], [0.71, 0.39, 0.26]], "Si": [[8.53, 4.15, 12.5], [9.76, 13.23, 2.51], [1.47, 11.7, 1.98], [8.65, 5.68, 8.75], [1.13, 5.13, 5.98], [9.87, 3.07, 14.11], [13.19, 10.79, 9.03], [6.77, 0.73, 11.56], [2.26, 12.5, 4.09], [6.56, 3.0, 12.07], [6.32, 12.77, 3.83], [0.9, 14.2, 5.14], [8.14, 9.81, 10.24], [9.07, 0.93, 14.7], [0.5, 13.59, 7.4], [6.12, 6.64, 10.99], [9.69, 4.44, 10.48], [4.15, 13.75, 3.41], [12.45, 12.87, 9.89], [3.02, 12.27, 0.28], [7.77, 6.33, 12.7], [8.75, 6.48, 1.22], [5.73, 4.37, 10.34], [9.12, 10.5, 4.67], [1.09, 2.83, 3.13], [7.5, 7.7, 9.37], [14.54, 4.27, 4.36], [7.49, 10.86, 3.03], [7.94, 14.42, 3.34], [7.95, 10.63, 6.69], [8.14, 7.16, 3.38], [9.8, 7.51, 12.72], [9.38, 10.84, 8.55], [1.98, 1.43, 4.81], [0.72, 9.53, 1.75]], "Te": [[5.27, 11.24, 0.28], [5.0, 3.48, 14.0], [12.56, 13.01, 12.39], [2.7, 8.13, 1.26], [6.76, 0.53, 9.06], [3.31, 10.61, 5.38], [13.8, 0.0, 8.93], [14.36, 3.93, 9.53], [6.5, 8.53, 7.16], [6.18, 8.74, 3.2], [14.22, 2.52, 1.31], [3.1, 6.34, 4.94], [7.02, 1.08, 1.43], [12.72, 2.7, 5.24], [13.71, 9.44, 0.06], [3.07, 3.89, 2.07], [0.84, 0.96, 12.39], [6.54, 12.71, 6.39], [10.05, 4.25, 1.58], [6.62, 6.89, 14.84], [2.95, 13.58, 8.11], [0.85, 5.6, 13.18], [8.69, 1.08, 5.2], [14.17, 12.95, 1.44], [8.88, 11.44, 0.99], [0.31, 6.91, 7.62], [9.68, 9.95, 12.23], [10.38, 5.76, 6.95], [6.2, 11.42, 10.58], [14.14, 9.4, 3.8], [13.61, 5.83, 2.66], [6.88, 5.24, 4.39], [10.24, 8.29, 4.22], [11.45, 6.32, 11.09], [3.3, 3.63, 10.07], [14.73, 9.39, 10.41], [11.34, 9.28, 8.17], [10.09, 13.22, 8.96], [8.78, 14.39, 12.62], [10.41, 2.26, 9.57], [6.6, 4.37, 7.96], [10.91, 12.29, 4.58], [12.1, 2.27, 13.32], [4.5, 1.05, 4.68], [10.75, 7.59, 0.2], [4.0, 7.56, 12.0], [3.54, 14.68, 1.01], [1.88, 2.84, 6.93], [11.06, 0.11, 1.21], [13.64, 14.59, 3.82], [2.23, 11.94, 12.72], [14.33, 11.37, 6.87], [4.6, 14.58, 12.32]]}}, "density": {"method": "The volume that VASP's r²SCAN+rVV10 gave after the learned potential's quench.", "known_error": "It was about 4% under the measured density in 32 chalcogenide glasses and films.", "g_per_cm3": 4.63}, "thermal_conductivity": {"method": "Calculated by the harmonic theory of Allen and Feldman, in r²SCAN+rVV10 without spin, by our plane-wave PAW DFT code. That relaxed the cell's atoms again at its volume, to 0.003 eV/Å, and found its force constants by perturbation theory, at 300 eV and Γ. They were interpolated to 4×4×4 wavevectors, with the long-ranged forces of the Born charges. A mode's diffusivity sums its couplings to the others by the heat flux, and we gave that sum's delta function a Gaussian's standard deviation of 0.38 meV, which is four spacings of the lower half of the modes. The modes have Bose–Einstein statistics, and the structure is frozen at every temperature. Anharmonicity, the long free paths of sound waves, any electrons' heat and a film's interfaces are left out.", "known_error": "It usually reads low, and it failed its check on changes. For about 35 chalcogenide glasses and films at room temperature, it gave a median of about 0.75 of the measured value, and 0.6 to 1.15 for eight in ten. Most bulk selenides read about 0.7, as did Ge₂Sb₂Te₅, the best-measured film, while one laboratory's films and two Te-rich glasses mostly read high. It followed the changes among bulk Ge–Ga–Se glasses, but among like tellurides it did worse than assuming none. Other temperatures are unchecked, and many such glasses soften or crystallise below 600 K.", "at_300_k_w_per_m_k": 0.124, "along_x_y_and_z_at_300_k_w_per_m_k": [0.103, 0.14, 0.128], "by_temperature_w_per_m_k": {"100 K": 0.112, "150 K": 0.118, "200 K": 0.121, "250 K": 0.123, "300 K": 0.124, "400 K": 0.125, "500 K": 0.125, "600 K": 0.126}}, "dielectric_response": {"method": "Perturbation theory in r²SCAN+rVV10 by our DFT code, on one shifted k-point, with the ions' part from the harmonic modes at Γ. One soft mode can dominate that part in a cell.", "known_error": "These weren't checked against measurements, and defect levels in a quenched cell's gap can inflate them. In 99 chalcogenide cells the electronic constant was a median 6% above that of a method in VASP, and the static one 9%.", "electronic_dielectric_constant": 9.76, "static_dielectric_constant": 14.1, "mean_born_charges_e": {"In": 2.57, "Si": 1.04, "Te": -1.27}}, "run_times": ["r²SCAN+rVV10 relaxation, perturbation theory with a field and Allen–Feldman sums in our DFT code (100 atoms): 1,074 s on 16 vCPUs (AMD EPYC)."]}